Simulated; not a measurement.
{"formula": "ZnGa2Se3S", "space_group": "P1", "property": "band gap under pressure", "method": {"name": "r²SCAN, from cells of slightly less and more volume with the shape and atoms relaxed, at 0 K", "program": "dft", "known_error": "In our tests of r²SCAN on nine mostly stiff crystals without moments, the gap's dE/d ln V was on average 1.0 eV from the measured one and its dE/dP 7 meV per GPa, though a soft crystal's error per GPa can be many times that."}, "notes": ["The remaining notes are on the crystal's structure and ground state.", "The gap in r²SCAN is typically 20 to 30% too narrow, by our tests."], "structure": {"cell": {"a": 5.497, "b": 5.516, "c": 6.636, "alpha": 114.56, "beta": 113.7, "gamma": 90.62}, "sites": [["Zn", "1a", 0, 0, 0], ["Ga", "1a", 0.5117, 0.5116, 0.0023], ["Ga", "1a", 0.7547, 0.2665, 0.51], ["Se", "1a", 0.1374, 0.1189, 0.7362], ["Se", "1a", 0.3802, 0.8766, 0.2702], ["Se", "1a", 0.8995, 0.4077, 0.2699], ["S", "1a", 0.6274, 0.6269, 0.7513]], "relaxed_in": "r²SCAN", "starting_structure": "a calculated one from the Open Quantum Materials Database"}, "values": {"gap_slope_with_pressure_meV_per_GPa": 76.6, "gap_slope_with_log_volume_eV": -3.52, "least_direct_gap_slope_with_log_volume_eV": -3.52, "hydrostatic_bulk_modulus_GPa": 45.9}, "ground_state": {"method": "r²SCAN", "program": "dft", "energy_above_hull_meV_per_atom": 4, "band_gap_eV": 2.2, "magnetic_order": "none"}, "notes_on_the_results": {"notes": ["With 2% less and more volume (steps of 0.02 in ln V), and the shape and atoms relaxed, the pressure changes by +0.96 and −0.88 GPa, which is a bulk modulus of 45.9 GPa. Each 1% of volume changes a by 0.36%, b by 0.36% and c by 0.30%, and the angles too.", "The r²SCAN gap changes by +68 meV when squeezed and by −73 meV when stretched, so dE/d ln V is −3.52 eV and dE/dP is 76.6 meV per GPa.", "The gap stays direct, so the least direct gap has nearly the same slope."]}, "run_times": {"this_property": ["r²SCAN relaxation in a fixed cell, 9 runs (7 atoms, 294 k-points): from 14 s (1 step) to 47 s (4 steps) on 16 vCPUs (AMD EPYC), summing to 5.0 min.", "r²SCAN single point with band energies, 3 runs (7 atoms, bands at 124 k-points): from 26 s (64 k-points) to 27 s (72 k-points) on 4 vCPUs (AMD EPYC), summing to 79 s.", "Together these used 86 vCPU-minutes."]}}